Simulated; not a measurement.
{"formula": "SrZnPBr", "space_group": "R-3m", "property": "spin–orbit splittings at the band edges", "method": {"name": "r²SCAN with spin–orbit coupling", "program": "dft", "known_error": "In our tests on 11 semiconductors with no atom heavier than tellurium, r²SCAN's split-off energies were typically 5% under the measured ones (in Carrier and Wei, arXiv:cond-mat/0403409), while its gaps are usually too narrow, and its spin splittings have had only one test against measurement (Sakano et al., arXiv:1205.3005)."}, "notes": ["The bands, and so the gap, were made self-consistent with spin–orbit coupling, with no atom moved.", "The crystal has an inversion, which with time reversal keeps every level twofold, so no band's spins are split.", "Coordinates of k are in the reciprocal axes of the conventional cell.", "The remaining notes are on the crystal's structure and ground state.", "The gap in r²SCAN+rVV10 is typically 20 to 30% too narrow, by our tests."], "values": {"r²SCAN_gap_without_the_coupling_eV": 1.29, "r²SCAN_gap_with_the_coupling_eV": 1.28, "valence_top_at": "Γ", "conduction_bottom_at": "zone-boundary point k = (0, 0, 1.5)", "valence_spin_splitting_meV": 0, "valence_spin_splitting_coefficient_α_eV_Å": 0, "conduction_spin_splitting_meV": 0, "conduction_spin_splitting_coefficient_α_eV_Å": 0}, "structure": {"cell": {"a": 4.161, "c": 40.978}, "sites": [["Sr", "6c", 0, 0, 0.0855], ["Zn", "6c", 0, 0, 0.3112], ["P", "6c", 0, 0, 0.3718], ["Br", "6c", 0, 0, 0.2047]], "relaxed_in": "r²SCAN+rVV10", "starting_structure": "a calculated one from the Alexandria database"}, "ground_state": {"method": "r²SCAN+rVV10", "program": "dft", "energy_above_hull_meV_per_atom": 59, "magnetic_order": "none"}, "notes_on_the_results": {"notes": ["Without the coupling, neither edge is a threefold level that lies clear of the other bands, so no split-off energy is given."]}, "run_times": {"this_property": ["r²SCAN single point, 2 runs (8 atoms): 7 s (64 k-points) and 8 s (196 k-points) on 4 vCPUs (Intel Xeon).", "r²SCAN single point with band energies, 2 runs (8 atoms, 64 k-points): 5 s (bands at 8 k-points) and 11 s (bands at 41 k-points) on 4 vCPUs (Intel Xeon).", "r²SCAN+SOC single point with band energies (8 atoms, 64 k-points, with a search for the band edges over many further k-points): 4 s on 16 vCPUs (AMD EPYC).", "Together these used 3.1 vCPU-minutes."]}}